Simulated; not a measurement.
{"formula": "Mg2Si5N8", "space_group": "Cc", "property": "spontaneous polarisation and its reversal", "method": {"name": "r²SCAN, by the Berry phase along a path from a relaxed non-polar structure, at 0 K", "program": "The DFT code, with our own scripts for that structure, the path, the branch and the barrier", "known_error": "No measurement tests this route's polarisation, but those of 22 ferroelectric phases were typically 28% from the measured ones in our tests."}, "notes": ["The polarisation by this route is the change from the reference, a non-polar structure halfway to the reversed crystal, on the one branch that the Berry phase follows over 7 points of a path from there to the crystal, which are interpolated and not relaxed. It is the charge that this route carries, and one that moves other atoms, or turns whole molecules, can give another size or the opposite sign.", "The components add as vectors along the cell's oblique axes, and so aren't projections.", "The reference was relaxed with its symmetry held, and is given with its own axes, origin and order of sites.", "The shifts of the crystal's sites run from the reference to the crystal, and are measured from the mean of the N atoms.", "The ideal field comes from the path's steepest slope of the energy against the polarisation, with the whole crystal turning over at once. Real crystals switch at far lower fields, by moving the walls between domains, if they don't break down first.", "Of six far references that were found, DFT was given only the two that a learned potential, PET-OMat, chose after relaxing each itself. No value here is the potential's.", "The remaining notes are on the crystal's structure and ground state.", "The gap in r²SCAN is typically 20 to 30% too narrow, by our tests."], "caution": "Some of these results are doubtful; see the notes after them.", "values": {"spontaneous_polarisation_μC_per_cm2": null, "switching_barrier_upper_bound_meV_per_atom": 302, "polar_well_depth_upper_bound_meV_per_atom": 292, "ideal_switching_field_upper_bound_MV_per_cm": 134, "polarisation_by_this_route_μC_per_cm2": 91.9, "its_components_along_the_axes_μC_per_cm2": {"a": -1.3, "c": -92.3}, "quanta_between_branches_μC_per_cm2": {"a": 67.1, "c": 45.4}, "shifts_along_the_polarisation_Å": {"Mg1": 0.07, "Mg2": 0.51, "Si1": 0.27, "Si2": 0.08, "Si3": 0.86, "Si4": 0.08, "Si5": 0.81, "N1": 0.22, "N2": 0.57, "N3": -0.06, "N4": -0.27, "N5": -0.28, "N6": -0.42, "N7": 0.04, "N8": 0.2}, "reference_band_gap_eV": 2.82, "reference_energy_above_the_crystal_meV_per_atom": 292, "reference_structure": {"space_group": "C2/c", "cell": {"a": 14.035, "b": 5.421, "c": 9.465, "beta": 110.36}, "sites": [["Mg", "8f", 0.0527, 0.2026, 0.1011], ["Si", "4e", 0, 0.7394, 0.25], ["Si", "8f", 0.1837, 0.0139, 0.4251], ["Si", "8f", 0.2027, 0.3396, 0.7679], ["N", "4c", 0.25, 0.25, 0], ["N", "4d", 0.25, 0.25, 0.5], ["N", "8f", 0.0593, 0.0526, 0.8981], ["N", "8f", 0.0844, 0.4504, 0.7027], ["N", "8f", 0.1973, 0.0143, 0.7416]]}}, "structure": {"cell": {"a": 14.104, "b": 5.356, "c": 9.542, "beta": 110.98}, "sites": [["Mg", "4a", 0, 0.2368, 0], ["Mg", "4a", 0.0514, 0.2595, 0.6291], ["Si", "4a", 0.0288, 0.2249, 0.3183], ["Si", "4a", 0.2192, 0.0047, 0.0171], ["Si", "4a", 0.2253, 0.3119, 0.271], ["Si", "4a", 0.3319, 0.1856, 0.823], ["Si", "4a", 0.3348, 0.4938, 0.5812], ["N", "4a", 0.0937, 0.0455, 0.4749], ["N", "4a", 0.1007, 0.3964, 0.2335], ["N", "4a", 0.2461, 0.0152, 0.3549], ["N", "4a", 0.2585, 0.2783, 0.1142], ["N", "4a", 0.2898, 0.2257, 0.6319], ["N", "4a", 0.3165, 0.4858, 0.891], ["N", "4a", 0.4561, 0.0886, 0.8958], ["N", "4a", 0.4628, 0.4819, 0.6742]], "relaxed_in": "r²SCAN", "starting_structure": "a calculated one from the Open Quantum Materials Database"}, "ground_state": {"method": "r²SCAN", "program": "dft", "energy_above_hull_meV_per_atom": 56, "magnetic_order": "none"}, "notes_on_the_results": {"notes": ["The polarisation is given as this route's and not as the crystal's, since the route breaks covalent bonds of N, and so doesn't show that a field could reverse the crystal.", "The path has a hump, 69% of the way from the crystal to the reference. It may be far smaller or absent on a better path, and another route could be easier. Without the hump, the barrier would be the reference's own height.", "The path has a gap at every point that was calculated.", "The search went on to far references, which take a large shear, or a shift of over 1.2 Å for some atom or 0.56 Å as a root mean square. Their paths' values are printed only for comparison, since a real crystal may well not switch by so long a route.", "A far one, in space group C2/c, lies 313 meV per atom above the crystal. Its unrelaxed path's barrier is 1183 meV per atom, and it carries 78.2 μC/cm².", "A far one, in space group C2/c, lies 487 meV per atom above the crystal. It gives no polarisation, since it has no gap, or one under 0.15 eV, in r²SCAN (whose gaps are usually too narrow)."]}, "run_times": {"this_property": ["r²SCAN relaxation, 5 runs (30 atoms): from 7 s (30 k-points, 2 steps) to 19 s (108 k-points, 5 steps) on 16 vCPUs (AMD EPYC), summing to 70 s.", "r²SCAN single point, 3 runs (30 atoms): from 10 s (120 k-points) to 19 s (288 k-points) on 16 vCPUs (AMD EPYC), summing to 40 s.", "r²SCAN single point with band energies, 4 runs (30 atoms, 30 k-points): from 6 s (bands at 22 k-points) to 13 s (bands at 77 k-points) on 16 vCPUs (AMD EPYC), summing to 39 s.", "r²SCAN single point with Berry-phase polarisation, 17 runs (30 atoms, 75 k-points): 33 to 86 s each on 16 vCPUs, summing to 13 min.", "The learned potential PET-OMat, screening of polarisation-switching paths (30 atoms, 6 paths): 42 s on 4 vCPUs (AMD EPYC).", "Together these used 4.1 vCPU-hours."]}}